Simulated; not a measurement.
{"series": "Ta in the voids of amorphous alloys that are about half Co", "what_changes": "the other metal", "about": "These values are gathered from the members' own records, and the series may have further members that aren't given here. A pair of members is compared in the methods that have both. The methods disagree on it if two put it in opposite orders, each by more than any stated margin, and it's otherwise too close to tell if one is within that margin. Signs are counted likewise. A percentage is null where the mean size is within the margin. Agreement between methods doesn't show that they're right.", "quantities": [{"quantity": "the mean solution energy of an extra atom that was put into a void, against its element, in eV", "methods_and_checks": ["Plane-wave PAW DFT, on paths that a learned potential proposed, in cells of 100 to 120 atoms that learned potentials quenched. The other methods are single points on them, and PBEsol's and RPBE's are scaled to their own volumes. This missed its check. In 16 scored cases in glasses of metals alone, the main method's mean barrier was on average 48% from the measured activation energy of diffusion (Hahn et al., 1987; Dörner and Mehrer, 1991; Sharma et al., 1994; Faupel et al., 2003; Rigoni et al., 2024), and too low in all, where our mark was 20%. So these single hops' barriers and rates shouldn't be taken for those of long-range diffusion. Changes between guests in one glass were off by a mean of 0.18 eV, or 65% of their measured size, and 8 of the 8 over 0.3 eV had the right sign. Ag's mean barrier in CuZr was 32% over a doubtful measurement that we had set aside beforehand. No solution energy was checked. Sites differ, so in nitrides and carbides a case's mean solution energy has a standard error of about 0.24 eV (34% of its typical size), and its mean barrier one of 0.23 eV (18%). In other hosts those are 0.16 eV (26%) and 0.18 eV (16%)."]}, {"quantity": "the mean barrier of the lowest single hop that was found from where it came to rest, in eV", "methods_and_checks": ["Plane-wave PAW DFT, on paths that a learned potential proposed, in cells of 100 to 120 atoms that learned potentials quenched. The other methods are single points on them, and PBEsol's and RPBE's are scaled to their own volumes. This missed its check. In 16 scored cases in glasses of metals alone, the main method's mean barrier was on average 48% from the measured activation energy of diffusion (Hahn et al., 1987; Dörner and Mehrer, 1991; Sharma et al., 1994; Faupel et al., 2003; Rigoni et al., 2024), and too low in all, where our mark was 20%. So these single hops' barriers and rates shouldn't be taken for those of long-range diffusion. Changes between guests in one glass were off by a mean of 0.18 eV, or 65% of their measured size, and 8 of the 8 over 0.3 eV had the right sign. Ag's mean barrier in CuZr was 32% over a doubtful measurement that we had set aside beforehand. No solution energy was checked. Sites differ, so in nitrides and carbides a case's mean solution energy has a standard error of about 0.24 eV (34% of its typical size), and its mean barrier one of 0.23 eV (18%). In other hosts those are 0.16 eV (26%) and 0.18 eV (16%)."], "members": [{"member": "amorphous Co₅₀Ti₅₀"}, {"member": "amorphous Co₅₀Zr₅₀"}, {"member": "amorphous Co₅₀Ta₅₀"}, {"member": "amorphous Co₅₅W₄₅"}]}, {"quantity": "the mean energy at that hop's top, against the guest's element, in eV", "methods_and_checks": ["Plane-wave PAW DFT, on paths that a learned potential proposed, in cells of 100 to 120 atoms that learned potentials quenched. The other methods are single points on them, and PBEsol's and RPBE's are scaled to their own volumes. This missed its check. In 16 scored cases in glasses of metals alone, the main method's mean barrier was on average 48% from the measured activation energy of diffusion (Hahn et al., 1987; Dörner and Mehrer, 1991; Sharma et al., 1994; Faupel et al., 2003; Rigoni et al., 2024), and too low in all, where our mark was 20%. So these single hops' barriers and rates shouldn't be taken for those of long-range diffusion. Changes between guests in one glass were off by a mean of 0.18 eV, or 65% of their measured size, and 8 of the 8 over 0.3 eV had the right sign. Ag's mean barrier in CuZr was 32% over a doubtful measurement that we had set aside beforehand. No solution energy was checked. Sites differ, so in nitrides and carbides a case's mean solution energy has a standard error of about 0.24 eV (34% of its typical size), and its mean barrier one of 0.23 eV (18%). In other hosts those are 0.16 eV (26%) and 0.18 eV (16%)."], "members": [{"member": "amorphous Co₅₀Ti₅₀"}, {"member": "amorphous Co₅₀Zr₅₀"}, {"member": "amorphous Co₅₀Ta₅₀"}, {"member": "amorphous Co₅₅W₄₅"}]}]}